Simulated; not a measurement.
{"series": "Core levels after adsorption of the compounds MCp2 on bare cubic TaN(100), distorted", "what_changes": "the central atom M", "about": "These values are gathered from the members' own records, and the series may have further members that aren't given here. A pair of members is compared in the methods that have both. The methods disagree on it if two put it in opposite orders, each by more than any stated margin, and it's otherwise too close to tell if one is within that margin. Signs are counted likewise. A percentage is null where the mean size is within the margin. Agreement between methods doesn't show that they're right.", "quantities": [{"quantity": "C 1s binding energy from the Fermi level, in eV", "methods_and_checks": ["Plane-wave PAW DFT in VASP 6.6.1, as the difference of total energies with and without a core hole, corrected on a surface for the hole's periodic images. Each functional takes the same structure, which r²SCAN+rVV10 in our DFT code relaxed, mostly from a learned potential's proposal. Each element's binding energies are tied to one measured line, so the functionals' agreement on their size shows little, and it's their changes between members that test them. The runs have a frozen core, and on our test molecules r²SCAN's 2p shifts of Al, Si, P and S were on average 6 to 7% larger than all-electron PySCF's, by up to 0.6 eV, and some metals' were off by as large a share or more. A small shift whose initial- and final-state parts nearly cancel can be off by a larger one. A member with unlike atoms of an element gives the sort that its note names. Unless the quantity names an element, that atom can be of another element from one member to the next, as the one that binds comes first. Outside metals each face has its own zero, its vacuum level, so a change of binding energy between faces includes that of their potentials, and spectra wouldn't show it as it stands. Members can differ in their site and coverage, and their own records have the known errors."], "members": [{"member": "MgCp2", "note": "1s of C in MgCp2, bonded to H and 2 C, and to Ta of the surface; the mean of 1 at 283.98 and 2 at 284.57 in r²SCAN; its own record has a doubt; its sort is unchecked against measurements. Here the slab is probably too thin or too distorted, so Ta's lines may be off by 0.8 eV, which can be most of a shift, and others are less sure.", "r²SCAN": 284.37, "RPBE": 284.33, "PBEsol": 284.42}, {"member": "CoCp2", "note": "1s of C in CoCp2, bonded to H and 2 C, and to Ta of the surface; the mean of 2 at 284.07 and 2 at 284.51 in r²SCAN; its own record has a doubt; its sort is unchecked against measurements. Here the slab is probably too thin or too distorted, so Ta's lines may be off by 0.8 eV, which can be most of a shift, and others are less sure.", "r²SCAN": 284.29, "RPBE": 284.26, "PBEsol": 284.33}], "agreement": {"margin": 0.1, "all methods": {"on_each_member's_sign": {"agree": 2, "disagree": 0}, "on_each_pair's_order": {"agree": 0, "disagree": 0, "too_close_to_tell": 1}}, "RPBE against r²SCAN": {"on_each_member's_sign": {"agree": 2, "disagree": 0}, "on_each_pair's_order": {"agree": 0, "disagree": 0, "too_close_to_tell": 1}, "mean_difference": -0.035, "mean_absolute_difference_as_percent_of_the_mean_size": 0.0, "mean_absolute_difference_in_changes_between_members_as_percent_of_their_mean_size": null}, "PBEsol against r²SCAN": {"on_each_member's_sign": {"agree": 2, "disagree": 0}, "on_each_pair's_order": {"agree": 0, "disagree": 0, "too_close_to_tell": 1}, "mean_difference": 0.045, "mean_absolute_difference_as_percent_of_the_mean_size": 0.0, "mean_absolute_difference_in_changes_between_members_as_percent_of_their_mean_size": null}}}, {"quantity": "shift from the substrate's own line, of a surface atom that the species has changed, in eV", "methods_and_checks": ["Plane-wave PAW DFT in VASP 6.6.1, as the difference of total energies with and without a core hole, corrected on a surface for the hole's periodic images. Each functional takes the same structure, which r²SCAN+rVV10 in our DFT code relaxed, mostly from a learned potential's proposal. Each element's binding energies are tied to one measured line, so the functionals' agreement on their size shows little, and it's their changes between members that test them. The runs have a frozen core, and on our test molecules r²SCAN's 2p shifts of Al, Si, P and S were on average 6 to 7% larger than all-electron PySCF's, by up to 0.6 eV, and some metals' were off by as large a share or more. A small shift whose initial- and final-state parts nearly cancel can be off by a larger one. A member with unlike atoms of an element gives the sort that its note names. Unless the quantity names an element, that atom can be of another element from one member to the next, as the one that binds comes first. Outside metals each face has its own zero, its vacuum level, so a change of binding energy between faces includes that of their potentials, and spectra wouldn't show it as it stands. Members can differ in their site and coverage, and their own records have the known errors."], "members": [{"member": "MgCp2", "note": "4f7/2 of surface Ta bonded to 5 N, and to C of the species; its own record has a doubt; its sort is unchecked against measurements. Here the slab is probably too thin or too distorted, so Ta's lines may be off by 0.8 eV, which can be most of a shift, and others are less sure.", "r²SCAN": -0.27, "RPBE": -0.33, "PBEsol": -0.36}, {"member": "CoCp2", "note": "4f7/2 of surface Ta bonded to 5 N, and to C of the species; its own record has a doubt; its sort is unchecked against measurements. Here the slab is probably too thin or too distorted, so Ta's lines may be off by 0.8 eV, which can be most of a shift, and others are less sure.", "r²SCAN": -0.2, "RPBE": -0.25, "PBEsol": -0.26}], "agreement": {"margin": 0.1, "all methods": {"on_each_member's_sign": {"agree": 2, "disagree": 0}, "on_each_pair's_order": {"agree": 0, "disagree": 0, "too_close_to_tell": 1}}, "RPBE against r²SCAN": {"on_each_member's_sign": {"agree": 2, "disagree": 0}, "on_each_pair's_order": {"agree": 0, "disagree": 0, "too_close_to_tell": 1}, "mean_difference": -0.055, "mean_absolute_difference_as_percent_of_the_mean_size": 23.4, "mean_absolute_difference_in_changes_between_members_as_percent_of_their_mean_size": null}, "PBEsol against r²SCAN": {"on_each_member's_sign": {"agree": 2, "disagree": 0}, "on_each_pair's_order": {"agree": 0, "disagree": 0, "too_close_to_tell": 1}, "mean_difference": -0.075, "mean_absolute_difference_as_percent_of_the_mean_size": 31.9, "mean_absolute_difference_in_changes_between_members_as_percent_of_their_mean_size": null}}}]}